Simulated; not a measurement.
{"formula": "Ba4Bi2O9", "space_group": "P-1", "property": "Seebeck coefficient against doping and temperature", "of": {"carriers": "holes"}, "method": {"name": "Boltzmann equation at a constant relaxation time, on r²SCAN's bands with spin–orbit coupling", "program": "The DFT code and BoltzTraP2 26.3.1", "known_error": "In our only tests with gaps over 1 eV in r²SCAN, on three oxides and TiCoSb, whose gaps reach 2.2 eV, it fell short of all 14 measured coefficients, typically by a third. Our checks add no k-points between the lines that a note describes, so a value can occasionally be off by several times what they show, above all where many bands cross near an edge, as in a supercell."}, "notes": ["Each mass is that of one parabolic band with as many holes and the same conductivity or Seebeck coefficient.", "The values without an axis are for grains of all orientations side by side. In so low a symmetry the axes are the conductivity's principal ones, which are found anew at each doping and temperature.", "While one sign of carrier conducts, the coefficient depends on how the relaxation time changes with energy, and not on its length. The second set of values has scattering in proportion to the density of states, which in doped crystals missed measurements by more, nearly always falling short, and sometimes had the wrong sign.", "Doping only moves the Fermi level in the static crystal's bands, which is crude at 10²¹ per cm³. Phonon drag and polarons are left out, and whether the crystal can be so doped or so heated isn't calculated.", "The remaining notes are on the crystal's structure and ground state.", "The gap in r²SCAN is typically 20 to 30% too narrow, by our tests."], "caution": "Some of these results are doubtful; see the notes after them.", "structure": {"cell": {"a": 6.242, "b": 8.797, "c": 11.012, "alpha": 113.94, "beta": 105.86, "gamma": 90.93}, "sites": [["Ba", "2i", 0.151, 0.3879, 0.3097], ["Ba", "2i", 0.1507, 0.9104, 0.3111], ["Ba", "2i", 0.3263, 0.3265, 0.6594], ["Ba", "2i", 0.4948, 0.7435, 0.9952], ["Bi", "1a", 0, 0, 0], ["Bi", "1c", 0, 0.5, 0], ["Bi", "2i", 0.3484, 0.8445, 0.6771], ["O", "2i", 0.0547, 0.7604, 1.0048], ["O", "2i", 0.0675, 0.8115, 0.5141], ["O", "2i", 0.1261, 0.9347, 0.8263], ["O", "2i", 0.2238, 0.425, 0.8883], ["O", "2i", 0.2553, 0.5732, 0.1871], ["O", "2i", 0.2858, 0.6229, 0.687], ["O", "2i", 0.3267, 0.112, 0.1364], ["O", "2i", 0.4318, 0.2324, 0.4375], ["O", "2i", 0.4349, 0.0906, 0.7291]], "relaxed_in": "r²SCAN", "starting_structure": "a guess, made by putting other elements into another crystal's structure, and relaxing or resizing it with learned potentials"}, "values": {"net_doping_per_cm3": [1e+18, 1e+19, 1e+20, 1e+21], "seebeck_coefficient_microvolt_per_K": {"300 K": [706, 508, 308, 101], "600 K": [761, 563, 364, 169], "900 K": [606, 611, 416, 222]}, "seebeck_coefficient_with_scattering_by_density_of_states_microvolt_per_K": {"300 K": [699, 501, 302, 101], "600 K": [751, 553, 354, 156], "900 K": [-356, 561, 394, 198]}, "seebeck_coefficient_by_axis_microvolt_per_K": {"best conducting": {"300 K": [708, 510, 310, 105], "600 K": [759, 560, 362, 168], "900 K": [625, 610, 414, 222]}, "second": {"300 K": [709, 511, 312, 106], "600 K": [772, 574, 375, 176], "900 K": [609, 614, 419, 223]}, "third": {"300 K": [699, 501, 300, 86], "600 K": [752, 553, 355, 161], "900 K": [564, 609, 414, 224]}}, "conductivity_over_relaxation_time_1e18_per_ohm_m_s": {"300 K": [0.0024, 0.024, 0.24, 1.9], "600 K": [0.0015, 0.015, 0.14, 1.2], "900 K": [0.0012, 0.011, 0.11, 0.98]}, "conductivity_over_relaxation_time_by_axis_1e18_per_ohm_m_s": {"best conducting": {"300 K": [0.0035, 0.035, 0.35, 2.8], "600 K": [0.0021, 0.021, 0.21, 1.8], "900 K": [0.0017, 0.016, 0.15, 1.4]}, "second": {"300 K": [0.002, 0.02, 0.19, 1.5], "600 K": [0.0013, 0.013, 0.13, 1.1], "900 K": [0.0011, 0.0099, 0.098, 0.88]}, "third": {"300 K": [0.0018, 0.018, 0.17, 1.3], "600 K": [0.00099, 0.0098, 0.096, 0.79], "900 K": [0.00083, 0.0071, 0.07, 0.63]}}, "undoped_seebeck_coefficient_microvolt_per_K": {"900 K": -744}, "undoped_seebeck_coefficient_with_scattering_by_density_of_states_microvolt_per_K": {"900 K": -778}, "undoped_seebeck_coefficient_by_axis_microvolt_per_K": {"best conducting": {"900 K": -807}, "second": {"900 K": -734}, "third": {"900 K": -508}}, "undoped_conductivity_over_relaxation_time_1e18_per_ohm_m_s": {"900 K": 0.0017}, "undoped_conductivity_over_relaxation_time_by_axis_1e18_per_ohm_m_s": {"best conducting": {"900 K": 0.003}, "second": {"900 K": 0.0014}, "third": {"900 K": 0.00075}}, "undoped_carriers_of_each_sign_per_cm3": {"900 K": 8.3e+16}, "fermi_level_below_the_valence_band_top_eV": {"300 K": [-0.17, -0.11, -0.05, 0.02], "600 K": [-0.39, -0.27, -0.15, -0.01], "900 K": [-0.61, -0.44, -0.26, -0.07]}, "conductivity_mass_in_electron_masses": {"300 K": [12, 12, 12, 15], "600 K": [19, 19, 20, 23], "900 K": [26, 26, 26, 29]}, "seebeck_mass_in_electron_masses": {"300 K": [5.2, 5.2, 5.1, 3.6], "600 K": [4.0, 4.0, 3.9, 3.6], "900 K": [3.9, 3.9, 3.9, 3.9]}, "highest_power_factor_over_relaxation_time_1e10_W_per_m_K2_s": {"300 K": 3.1, "600 K": 3.6, "900 K": 4.9}, "doping_at_that_power_factor_per_cm3": {"300 K": 4e+20, "600 K": 8e+20, "900 K": 1e+21}, "seebeck_coefficient_at_that_power_factor_microvolt_per_K": {"300 K": 197, "600 K": 191, "900 K": 222}, "gap_of_these_bands_eV": 1.39}, "ground_state": {"method": "r²SCAN", "program": "dft", "energy_above_hull_meV_per_atom": 0, "magnetic_order": "none"}, "notes_on_the_results": {"notes": ["The undoped crystal's own electrons and holes change the coefficient by 10 μV/K or more up to 10¹⁸ per cm³ at 900 K, and the second set's often at heavier doping and lower temperature too. Those values hang on the gap, and on giving electrons and holes the same relaxation time. r²SCAN usually makes a gap too narrow.", "The holes are so heavy that they may hop rather than move in bands, which the calculation assumes.", "The bands have a gap of 1.39 eV, against a gap of 1.36 eV without spin–orbit coupling.", "Within 0.3 eV of their top, the valence bands have maxima at Γ (one valley), at the zone-boundary point k = (0, 0, 0.5) (one valley, 0.13 eV lower), at the zone-boundary point k = (0.5, 0.5, −0.5) (one valley, 0.20 eV lower) and at a point near k = (0.13, −0.4, 0.04) (2 valleys, 0.26 eV lower). Here k is in the reciprocal axes of the conventional cell. Valleys with a barrier of under 15 meV between them count as one. Where two bands cross, the interpolation can make the crossing look like a valley.", "The sums count the calculated bands' states within 1.2 eV of the band edges, with BoltzTraP2's limit on the Fermi function's argument (fd._FD_XMAX) set to 60. For the second set, our script finds the mean squared velocity at each energy in bins of 0.005 meV, on up to eight randomly shifted k-meshes.", "BoltzTraP2 interpolated the bands from 350 k-points that symmetry leaves distinct, and misses further points near the edges by about 1 meV. The crystal's lattice planes lie up to 9.6 Å apart, so each k-point near a band edge was put on a line of 12 across the zone, at right angles to those planes. As a check, the sums were repeated with lines of half as many, and with a Fourier series that is smoother from one line to the next, each time with other random shifts. That changes the given tables of Seebeck coefficients and conductivities by 4% or less, with a coefficient's size taken as at least 86 μV/K and at most 500.", "The undoped values hang on the gap, and the coefficient above all on the assumption that electrons and holes have the same relaxation time. At 900 K they hold only for a perfect crystal, since a real one's defects can outnumber so few carriers. At 300 and 600 K so few carriers cross the gap that they aren't given.", "The highest power factor is sought among the dopings of 10¹⁷ to 10²¹ per cm³ that give the coefficient the carriers' own sign, and leave the Fermi level within 0.5 eV of the gap. At 900 K it is still rising at one of those limits."]}, "run_times": {"this_property": ["r²SCAN+SOC single point with band energies, 2 runs (30 atoms, 20 k-points): 61 s (bands at 43 k-points) and 1.7 min (bands at 99 k-points) on 16 vCPUs (AMD EPYC).", "r²SCAN+SOC single point with band energies, 2 runs (30 atoms, 20 k-points, bands at 121 k-points): 5.5 to 8.7 min each on 16 vCPUs (Intel Xeon).", "BoltzTraP2, band interpolation and Boltzmann transport, 3 runs (30 atoms, 29 bands): from 18 s (350 irreducible k-points) to 21 s (176 irreducible k-points) on 4 vCPUs (AMD EPYC), summing to 59 s.", "BoltzTraP2, band interpolation and search for valleys (30 atoms, 29 bands, 114 irreducible k-points): 2 s on 4 vCPUs (Intel Xeon).", "Together these used 4.6 vCPU-hours."]}}